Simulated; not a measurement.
{"formula": "BaMo2O4(PO4)2", "space_group": "P2_1/c", "property": "phonon spectrum", "method": {"name": "harmonic phonons by finite displacements in r²SCAN", "program": "The DFT code for the forces and phonopy 4.13 for the interpolation, with our own scripts for the force constants and sums", "known_error": "In our tests of r²SCAN on insulators without moments, the highest optical frequency at Γ, without any longitudinal shift, was typically 1.3% from the measured one (91 crystals) and the entropy at 298 K 1.2% (62), with nine in ten within about 6 and 4%, but one soft polar mode was 30% too low."}, "notes": ["The force constants are from frozen waves at 8 distinct wavevectors, on a superlattice that is at least 12 Å across.", "The LO–TO splitting is from Born charges and ε∞ found by perturbation theory with r²SCAN.", "The optical frequencies at Γ are without the shift of the longitudinal modes.", "The sums over the modes are given whether or not the crystal survives to each temperature, and leave out anharmonicity and thermal expansion.", "An instability between the calculated wavevectors could be missed, as could a weak one to a uniform strain.", "The Debye temperature is that of a Debye spectrum with the same mean frequency, and can lie far from the usual one, which rests on the sound waves.", "Wavevectors q are in the reciprocal axes of the conventional cell.", "The remaining notes are on the crystal's structure and ground state.", "In a wide-gap oxide of Ti, V, Nb, Ta, Mo or W, the gap in r²SCAN is typically 0 to 15% below the measured edge of absorption, by our tests."], "caution": "Some of these results are doubtful; see the notes after them.", "structure": {"cell": {"a": 6.396, "b": 7.174, "c": 10.045, "beta": 95.04}, "sites": [["Ba", "2a", 0, 0, 0], ["Mo", "4e", 0.273, 0.0324, 0.6745], ["P", "4e", 0.2356, 0.0554, 0.344], ["O", "4e", 0.0437, 0.5745, 0.8156], ["O", "4e", 0.2197, 0.1644, 0.4731], ["O", "4e", 0.231, 0.6808, 0.1016], ["O", "4e", 0.2499, 0.1784, 0.2203], ["O", "4e", 0.3155, 0.5226, 0.3394], ["O", "4e", 0.4335, 0.5709, 0.857]], "relaxed_in": "r²SCAN", "starting_structure": "a measured one from the Crystallography Open Database"}, "values": {"has_imaginary_modes": false, "highest_frequency_cm-1": 1145, "optical_frequencies_at_gamma_cm-1": [55, 56, 69, 76, 77, 85, 86, 93, 97, 100, 116, 125, 132, 137, 142, 142, 161, 163, 164, 166, 173, 176, 193, 196, 197, 206, 216, 219, 227, 229, 229, 242, 248, 258, 263, 264, 268, 278, 278, 289, 289, 292, 299, 301, 305, 317, 318, 386, 387, 390, 390, 392, 395, 405, 411, 429, 430, 441, 443, 458, 469, 480, 496, 544, 549, 555, 561, 567, 575, 576, 580, 622, 628, 629, 642, 903, 905, 917, 919, 925, 929, 939, 946, 951, 953, 957, 965, 979, 983, 987, 988, 995, 1017, 1028, 1043, 1052, 1105, 1127, 1133], "highest_longitudinal_frequency_at_gamma_cm-1": 1137, "frequencies_at_zone_boundary_cm-1": {"q = (0, 0, 1/2)": [41, 41, 45, 45, 67, 67, 77, 77, 85, 85, 99, 99, 100, 100, 124, 124, 145, 145, 149, 149, 163, 163, 178, 178, 179, 179, 196, 196, 212, 212, 226, 226, 235, 235, 250, 250, 265, 265, 267, 267, 283, 283, 287, 287, 296, 296, 306, 306, 317, 317, 387, 387, 389, 389, 395, 395, 408, 408, 431, 431, 440, 440, 468, 468, 486, 486, 546, 546, 559, 559, 574, 574, 578, 578, 623, 623, 642, 642, 908, 908, 920, 920, 934, 934, 944, 944, 957, 957, 963, 963, 982, 982, 987, 987, 1006, 1006, 1037, 1037, 1115, 1115, 1133, 1133], "q = (0, 1/2, 0)": [46, 46, 59, 59, 64, 64, 81, 81, 95, 95, 99, 99, 108, 108, 124, 124, 133, 133, 155, 155, 160, 160, 175, 175, 183, 183, 201, 201, 206, 206, 219, 219, 226, 226, 251, 251, 256, 256, 267, 267, 272, 272, 291, 291, 298, 298, 309, 309, 320, 320, 386, 386, 390, 390, 399, 399, 408, 408, 428, 428, 443, 443, 465, 465, 488, 488, 549, 549, 553, 553, 576, 576, 581, 581, 625, 625, 640, 640, 912, 912, 921, 921, 928, 928, 940, 940, 954, 954, 960, 960, 990, 990, 998, 998, 1004, 1004, 1051, 1051, 1081, 1081, 1132, 1132], "q = (1/2, 0, 0)": [51, 56, 59, 66, 76, 76, 89, 94, 100, 100, 106, 111, 119, 121, 134, 134, 150, 155, 156, 160, 163, 166, 168, 171, 173, 175, 181, 196, 202, 215, 220, 221, 238, 240, 251, 257, 258, 260, 279, 279, 281, 293, 304, 312, 316, 327, 328, 330, 341, 347, 378, 378, 381, 388, 402, 411, 413, 418, 440, 446, 456, 465, 469, 484, 485, 488, 533, 546, 546, 547, 570, 573, 576, 581, 628, 633, 638, 643, 902, 906, 916, 928, 938, 942, 946, 949, 958, 970, 972, 974, 987, 993, 998, 1001, 1011, 1014, 1046, 1050, 1106, 1110, 1129, 1145], "q = (1/2, 1/2, 0)": [53, 53, 65, 65, 75, 75, 86, 86, 97, 97, 101, 101, 118, 118, 140, 140, 147, 147, 162, 162, 164, 164, 170, 170, 184, 184, 199, 199, 203, 203, 218, 218, 239, 239, 250, 250, 268, 268, 274, 274, 281, 281, 307, 307, 323, 323, 330, 330, 334, 334, 376, 376, 384, 384, 406, 406, 414, 414, 451, 451, 457, 457, 473, 473, 484, 484, 538, 538, 545, 545, 576, 576, 580, 580, 633, 633, 636, 636, 910, 910, 916, 916, 939, 939, 948, 948, 966, 966, 974, 974, 989, 989, 997, 997, 1015, 1015, 1049, 1049, 1101, 1101, 1134, 1134], "q = (1/2, 0, 1/2)": [53, 53, 68, 68, 76, 76, 84, 84, 101, 101, 112, 112, 119, 119, 140, 140, 151, 151, 158, 158, 164, 164, 167, 167, 175, 175, 185, 185, 214, 214, 220, 220, 242, 242, 247, 247, 262, 262, 279, 279, 287, 287, 306, 306, 324, 324, 328, 328, 343, 343, 379, 379, 381, 381, 406, 406, 417, 417, 443, 443, 461, 461, 474, 474, 490, 490, 536, 536, 548, 548, 571, 571, 581, 581, 634, 634, 636, 636, 907, 907, 918, 918, 942, 942, 949, 949, 962, 962, 973, 973, 993, 993, 1004, 1004, 1016, 1016, 1029, 1029, 1120, 1120, 1135, 1135], "q = (1/2, 1/2, 1/2)": [54, 54, 60, 60, 80, 80, 84, 84, 102, 102, 103, 103, 115, 115, 142, 142, 146, 146, 157, 157, 165, 165, 175, 175, 182, 182, 193, 193, 207, 207, 216, 216, 241, 241, 257, 257, 263, 263, 278, 278, 278, 278, 312, 312, 315, 315, 329, 329, 336, 336, 380, 380, 380, 380, 405, 405, 414, 414, 455, 455, 456, 456, 473, 473, 481, 481, 538, 538, 544, 544, 575, 575, 582, 582, 634, 634, 635, 635, 912, 912, 913, 913, 937, 937, 951, 951, 967, 967, 973, 973, 995, 995, 997, 997, 1025, 1025, 1025, 1025, 1122, 1122, 1123, 1123], "q = (0, 1/2, 1/2)": [56, 56, 60, 60, 62, 62, 77, 77, 84, 84, 104, 104, 118, 118, 121, 121, 134, 134, 154, 154, 164, 164, 178, 178, 181, 181, 199, 199, 205, 205, 218, 218, 229, 229, 252, 252, 261, 261, 264, 264, 276, 276, 281, 281, 301, 301, 307, 307, 322, 322, 388, 388, 394, 394, 394, 394, 407, 407, 432, 432, 439, 439, 465, 465, 484, 484, 548, 548, 554, 554, 578, 578, 580, 580, 626, 626, 641, 641, 911, 911, 920, 920, 935, 935, 937, 937, 957, 957, 959, 959, 994, 994, 995, 995, 1018, 1018, 1019, 1019, 1096, 1096, 1133, 1133]}, "dispersion_cm-1": {"(ζ, 0, 0)": {"ζ = 0": [0, 0, 0, 55, 56, 69, 76, 78, 85, 86, 93, 97, 100, 116, 125, 132, 137, "…", 1052, 1103, 1109, 1127, 1133], "ζ = 1/4*": [32, 40, 51, 67, 70, 75, 81, 88, 94, 100, 106, 112, 117, 124, 131, "…", 1051, 1103, 1111, 1127, 1139], "ζ = 1/2": [51, 56, 59, 66, 76, 76, 89, 94, 100, 100, 106, 111, 119, 121, 134, "…", 1050, 1106, 1110, 1129, 1145]}, "(0, ζ, 0)": {"ζ = 0": [0, 0, 0, 55, 56, 72, 76, 77, 86, 86, 93, 100, 116, 117, 125, 134, 137, "…", 1052, 1063, 1105, 1127, 1135], "ζ = 1/4*": [29, 33, 52, 53, 64, 65, 73, 79, 91, 92, 95, 100, 110, 117, 119, "…", 1051, 1069, 1095, 1130, 1133], "ζ = 1/2": [46, 46, 59, 59, 64, 64, 81, 81, 95, 95, 99, 99, 108, 108, 123, 123, 133, 133, 155, 155, 160, 160, 175, 175, 183, 183, 201, 201, 205, 205, "…", 998, 998, 1004, 1004, 1051, 1051, 1081, 1081, 1132, 1132]}, "(0, 0, ζ)": {"ζ = 0": [0, 0, 0, 55, 58, 69, 76, 85, 86, 88, 93, 97, 106, 116, 125, 132, 137, "…", 1052, 1099, 1127, 1132, 1133], "ζ = 1/4*": [23, 25, 41, 53, 55, 66, 76, 84, 86, 87, 94, 98, 104, 113, 123, "…", 1046, 1105, 1123, 1133, 1133], "ζ = 1/2": [41, 41, 45, 45, 67, 67, 77, 77, 85, 85, 99, 99, 100, 100, 124, 124, 145, 145, 149, 149, 163, 163, 178, 178, 179, 179, 196, 196, 212, 212, "…", 987, 987, 1006, 1006, 1037, 1037, 1115, 1115, 1133, 1133]}}, "density_of_states": {"bin_width_cm-1": 100, "percent_of_modes": [10, 18, 15, 11, 11, 8, 4, 0, 0, 15, 5, 3]}, "mean_frequency_cm-1": 462, "mean_frequency_by_element_cm-1": {"Ba": 85, "Mo": 273, "P": 637, "O": 496}, "debye_temperature_of_the_mean_frequency_K": 886, "widest_gap_cm-1": 253, "branch_groups": [{"branches": 50, "range_cm-1": [0, 349], "kinetic_energy_percent": {"O": 62, "Mo": 19, "Ba": 12}}, {"branches": 8, "range_cm-1": [376, 421], "kinetic_energy_percent": {"O": 90}}, {"branches": 8, "range_cm-1": [428, 505], "kinetic_energy_percent": {"O": 92}}, {"branches": 8, "range_cm-1": [533, 584], "kinetic_energy_percent": {"O": 70, "P": 28}}, {"branches": 4, "range_cm-1": [622, 649], "kinetic_energy_percent": {"O": 74, "P": 22}}, {"branches": 20, "range_cm-1": [902, 1052], "kinetic_energy_percent": {"O": 77, "P": 17}}, {"branches": 4, "range_cm-1": [1063, 1145], "kinetic_energy_percent": {"O": 64, "P": 35}}], "zero_point_energy_meV_per_atom": 85.9, "vibrational_free_energy_meV_per_atom": {"50 K": 86, "100 K": 84, "200 K": 75, "298 K": 59, "600 K": -21, "1000 K": -179}, "vibrational_entropy_J_per_K_mol_atoms": {"50 K": 1.6, "100 K": 5.1, "200 K": 12.2, "298 K": 18.2, "600 K": 31.9, "1000 K": 43.5}, "isochoric_heat_capacity_J_per_K_mol_atoms": {"50 K": 3.1, "100 K": 7.4, "200 K": 13.2, "298 K": 16.8, "600 K": 21.8, "1000 K": 23.7}, "isochoric_specific_heat_at_298_K_J_per_g_K": 0.489, "mean_on_site_force_constant_N_per_m": {"Ba": 76, "Mo": 778, "P": 968, "O": 326}, "rms_displacement_along_one_axis_at_298_K_Å": null, "rms_displacement_along_one_axis_at_0_K_Å": {"Ba": 0.042, "Mo": 0.035, "P": 0.04, "O": 0.06}, "rms_displacement_by_axis_at_298_K_Å": null}, "ground_state": {"method": "r²SCAN", "program": "dft", "energy_above_hull_meV_per_atom": 0, "magnetic_order": "none"}, "notes_on_the_results": {"notes": ["The zone's boundary is listed only where a wave doubles the cell. The softest mode there has 39% of its kinetic energy on Ba, 27% on O and 26% on Mo, and moves the atoms mostly along b. Ba moves furthest.", "In the interpolation, a few waves near zero frequency give 16% of the atoms' mass-weighted mean square displacement when warm. So the displacements at 298 K are unsettled and may be far off, and those at 0 K and the sums at 50 to 200 K are less sure than the rest.", "The dispersion's lines are in the reciprocal axes of the conventional cell, and run from Γ up to the wave that doubles the primitive cell. A point with * is interpolated, which is least sure for the lowest branches, and can make a real mode imaginary. At ζ = 0 the longitudinal modes have their shift for that direction. Here the interpolation may well make the lowest modes too soft. Only the lowest and the highest modes are listed, and … stands for the rest."]}, "run_times": {"this_property": ["r²SCAN single point, 241 runs: from 16 s (34 atoms, 48 k-points) to 67 s (68 atoms, 24 k-points) on 16 vCPUs, summing to 2.6 h.", "r²SCAN DFPT permittivity and Born charges with their ground state (34 atoms, 24 k-points, further k-points of its own for the field's response): 41 s on 16 vCPUs (AMD EPYC).", "phonopy, phonon spectrum and thermal properties from given force constants (34 atoms): 12 s on 4 vCPUs (AMD EPYC).", "phonopy, phonon density of states from given force constants (34 atoms): 4 s on 4 vCPUs (AMD EPYC).", "phonopy, phonon dispersion from given force constants (34 atoms): 2 s on 4 vCPUs (AMD EPYC).", "Together these used 42 vCPU-hours."]}}